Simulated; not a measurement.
{"material": "Al on H-terminated diamond(111)", "family": "contacts to diamond", "design": {"semiconductor": "diamond", "face": "(111)", "contact": "Al", "termination": "H"}, "name": "Al on H-terminated diamond(111)", "semiconductor": "diamond", "semiconductor_face": "(111)", "contact": "Al", "contact_structure": "fcc", "contact_space_group": "Fm-3m", "spin": "none, so any magnetic order is left out", "terminating_element": "H", "segregated_element": null, "method": "Periodic cells of alternating semiconductor and contact, each with two interfaces and its own orientation of the contact, which takes the strain. The learned potential PET-MAD chose each cell's endings and arrangement. Our DFT code then relaxed all but the semiconductor's middle in r²SCAN (PAW, 480 eV). A barrier joins r²SCAN's Fermi level to the bulk's HSE06 band edges through the electrostatic potential in that middle, with spin–orbit coupling in the valence edge. It and the interface energy are means of the cell's two interfaces. The interface energy is against the bulk semiconductor and the strained contact, whose strain energy is the learned potential's, at the chemical potentials given, which are in the middle of any range that is left free, and against the pure element for any added atoms. That with no reservoir has each cell at the potentials that favour it least, of those that the two crystals allow. A relaxation has settled once its forces are under 0.12 eV/Å and the next step promises under 0.03 eV, or once they are under 0.35 eV/Å and two steps have gained under 0.03 eV.", "check_against_measurements": {"summary": "This method failed its comparison with measurements on such contacts. Against published hole barriers of 38 contacts on bare or terminated diamond, it was 0.62 eV off (root mean square), and 0.31 eV too high on average. The difference between two contacts or terminations was 0.66 eV off, which ties with the 0.67 eV of predicting none. Compounds and interface energies are unchecked. That comparison came before terminated faces were made to keep their order, and a rerun of most of those cases was no better. The calculated gap is 5.30 eV, against a measured 5.47 (as quoted by Baumann and Nemanich, Journal of Applied Physics 83, 2072, 1998). So these values are this method's, and aren't known to be a real contact's.", "properties": {}}, "notes": ["the interface energy includes the added atoms' binding, against their own gas or crystal, so it can be negative", "every interface is clean and at 0 K; the search lets the outer 3 to 4 Å of each crystal mix, which for a reactive metal can take up most or all of the contact, as that may be only 11 Å thick", "the search is short and can miss the lowest arrangement, and the barriers have no image lowering or band bending", "the k-mesh is shifted to leave out the zone's centre, so states at a band's very edge aren't sampled; a negative barrier means that the Fermi level lies in the band, and its size is rough", "VASP supplied the band edges' small steps from the k-mesh to the true extrema, and the spin–orbit shift", "each face has one terminating atom for each of its outer atoms, and the search favoured arrangements that keep that layer on it under the contact"], "caution": "Some of these results are doubtful; see the notes after them.", "electron_barrier_eV": 4.81, "hole_barrier_eV": 0.49, "hse06_band_gap_eV": 5.3, "interface_energy_J_per_m2": -0.07, "interface_energy_with_no_reservoir_J_per_m2": -0.07, "values_are": "means over the cells", "cells_without_a_result": 0, "barrier_standard_error_eV": 0.08, "barrier_standard_error_is": "from the 0.14 eV by which such a contact's cells usually scatter", "chemical_potentials_against_the_elements_eV": {"C": 0.0, "Al": 0.0}, "cells": [{"contact_face": "(111)", "contact_strains_percent": [1.1, 1.1], "area_angstrom2": 49.4, "formula": "C180H18Al42", "electron_barrier_eV": 4.81, "hole_barrier_eV": 0.49, "interface_energy_J_per_m2": -0.09, "k_mesh": [4, 4, 1], "largest_force_eV_per_angstrom": 0.107, "relaxation_settled": true, "thickest_mixed_layer_angstrom": 0.0, "contact_atoms": 42, "contact_atoms_over_3.6_angstrom_from_the_semiconductors": 42, "structure_from_the_learned_potential": {"lattice_angstrom": [[7.553, 0.0, 0.0], [-3.777, 6.541, 0.0], [-0.511, -3.413, 39.858]], "species": ["Al", "Al", "Al", "Al", "Al", "Al", "Al", "Al", "Al", "Al", "Al", "Al", "Al", "Al", "H", "H", "H", "H", "H", "H", "H", "H", "H", "C", "C", "C", "C", "C", "C", "C", "C", "C", "C", "C", "C", "C", "C", "C", "C", "C", "C", "C", "C", "C", "C", "C", "C", "C", "C", "C", "C", "C", "C", "C", "C", "C", "C", "C", "C", "C", "C", "C", "C", "C", "C", "C", "C", "C", "C", "C", "C", "C", "C", "C", "C", "C", "C", "C", "C", "C", "C", "C", "C", "C", "C", "C", "C", "C", "C", "C", "C", "C", "C", "C", "C", "C", "C", "C", "C", "C", "C", "C", "C", "C", "C", "C", "C", "C", "C", "C", "C", "C", "C", "C", "C", "C", "C", "C", "C", "C", "C", "C", "C", "C", "C", "C", "C", "C", "C", "C", "C", "C", "C", "C", "C", "C", "C", "C", "C", "C", "C", "C", "C", "C", "C", "C", "C", "C", "C", "C", "C", "C", "C", "C", "C", "C", "C", "C", "C", "C", "C", "C", "C", "C", "C", "C", "C", "C", "C", "C", "C", "C", "C", "C", "C", "C", "C", "C", "C", "C", "C", "C", "C", "C", "C", "C", "C", "C", "C", "C", "C", "C", "C", "C", "C", "C", "C", "C", "C", "C", "C", "C", "C", "H", "H", "H", "H", "H", "H", "H", "H", "H", "Al", "Al", "Al", "Al", "Al", "Al", "Al", "Al", "Al", "Al", "Al", "Al", "Al", "Al", "Al", "Al", "Al", "Al", "Al", "Al", "Al", "Al", "Al", "Al", "Al", "Al", "Al", "Al"], "cartesian_positions_angstrom": [[1.547, 4.64, -17.588], [4.245, 5.574, -17.587], [3.706, 2.77, -17.586], [5.863, 0.903, -17.586], [-1.15, 3.706, -17.586], [-0.612, 6.51, -17.586], [1.008, 1.838, -17.586], [2.627, 5.884, -15.288], [4.784, 4.011, -15.281], [-0.073, 4.953, -15.284], [-0.606, 2.148, -15.281], [2.087, 3.082, -15.283], [4.248, 1.211, -15.28], [1.546, 0.276, -15.282], [2.523, 4.368, -11.604], [5.035, 0.007, -11.604], [2.524, 0.01, -11.603], [1.261, 2.189, -11.601], [3.78, 2.19, -11.603], [0.004, 0.011, -11.605], [0.001, 4.367, -11.604], [-1.26, 2.189, -11.607], [-2.513, 4.37, -11.604], [2.518, 4.37, -10.503], [5.038, 0.008, -10.504], [2.522, 0.009, -10.502], [1.259, 2.192, -10.501], [3.78, 2.189, -10.503], [0.002, 0.009, -10.505], [0.001, 4.373, -10.504], [-1.258, 2.189, -10.507], [-2.517, 4.369, -10.504], [3.781, 0.735, -10.017], [2.521, 2.916, -10.018], [-1.259, 5.096, -10.018], [1.261, 0.737, -10.022], [6.297, 0.736, -10.02], [3.778, 5.097, -10.018], [1.26, 5.097, -10.015], [5.038, 2.916, -10.016], [-0.001, 2.919, -10.02], [2.52, 2.915, -8.475], [1.262, 0.736, -8.479], [3.781, 0.732, -8.473], [-1.259, 5.094, -8.475], [6.298, 0.734, -8.477], [3.78, 5.092, -8.476], [1.261, 5.097, -8.473], [5.04, 2.913, -8.473], [0.002, 2.916, -8.476], [2.523, 5.822, -7.963], [-1.256, 3.642, -7.956], [5.04, 1.459, -7.959], [0.0, 5.82, -7.96], [3.78, 3.639, -7.959], [1.261, 3.642, -7.961], [-2.517, 5.825, -7.962], [2.522, 1.46, -7.963], [0.003, 1.461, -7.964], [-1.258, 3.638, -6.414], [2.519, 5.818, -6.422], [5.037, 1.459, -6.416], [0.001, 5.814, -6.417], [1.26, 3.635, -6.42], [3.778, 3.637, -6.417], [2.521, 1.456, -6.419], [-2.516, 5.818, -6.42], [0.001, 1.456, -6.423], [3.778, 2.185, -5.903], [-3.776, 6.545, -5.907], [2.518, 0.002, -5.905], [0.003, 4.361, -5.903], [5.037, 0.003, -5.908], [1.26, 2.181, -5.908], [-1.255, 2.184, -5.908], [2.518, 4.365, -5.91], [-2.517, 4.366, -5.906], [3.777, 2.184, -4.363], [-3.776, 6.544, -4.365], [2.521, 0.001, -4.364], [5.036, 0.002, -4.368], [1.262, 2.179, -4.369], [2.518, 4.362, -4.368], [0.003, 4.359, -4.363], [5.035, 4.365, -4.367], [6.295, 2.182, -4.369], [5.038, 2.911, -3.855], [3.776, 5.09, -3.853], [6.294, 0.73, -3.854], [0.004, 2.904, -3.854], [-1.256, 5.087, -3.855], [1.261, 0.728, -3.855], [2.517, 2.91, -3.854], [1.26, 5.09, -3.854], [3.779, 0.73, -3.854], [5.036, 2.907, -2.313], [3.777, 5.088, -2.313], [6.294, 0.727, -2.313], [0.0, 2.907, -2.313], [-1.259, 5.088, -2.313], [1.259, 0.727, -2.313], [2.518, 2.907, -2.313], [1.259, 5.088, -2.313], [3.777, 0.727, -2.313], [-1.259, 3.634, -1.799], [-2.518, 5.814, -1.799], [0.0, 1.454, -1.799], [1.259, 3.634, -1.799], [0.0, 5.814, -1.799], [2.518, 1.454, -1.799], [3.777, 3.634, -1.799], [2.518, 5.814, -1.799], [5.036, 1.454, -1.799], [-1.259, 3.634, -0.257], [-2.518, 5.814, -0.257], [0.0, 1.454, -0.257], [1.259, 3.634, -0.257], [0.0, 5.814, -0.257], [2.518, 1.454, -0.257], [3.777, 3.634, -0.257], [2.518, 5.814, -0.257], [5.036, 1.454, -0.257], [0.0, 4.361, 0.257], [-1.259, 6.541, 0.257], [1.259, 2.18, 0.257], [2.518, 4.361, 0.257], [1.259, 6.541, 0.257], [3.777, 2.18, 0.257], [5.036, 4.361, 0.257], [0.0, 0.0, 0.257], [-1.259, 2.18, 0.257], [0.0, 4.361, 1.799], [-1.259, 6.541, 1.799], [1.259, 2.18, 1.799], [2.518, 4.361, 1.799], [1.259, 6.541, 1.799], [3.777, 2.18, 1.799], [5.036, 4.361, 1.799], [0.0, 0.0, 1.799], [-1.259, 2.18, 1.799], [1.259, 5.088, 2.313], [3.777, 0.727, 2.313], [2.518, 2.907, 2.313], [3.777, 5.088, 2.313], [6.294, 0.727, 2.313], [5.036, 2.907, 2.313], [-1.259, 5.088, 2.313], [1.259, 0.727, 2.313], [0.0, 2.907, 2.313], [1.254, 5.087, 3.853], [3.77, 0.728, 3.853], [2.511, 2.907, 3.854], [3.771, 5.09, 3.854], [6.293, 0.728, 3.854], [5.027, 2.906, 3.855], [-1.264, 5.089, 3.856], [1.252, 0.727, 3.856], [-0.007, 2.909, 3.856], [-1.267, 3.634, 4.367], [3.769, 3.636, 4.366], [-0.004, 1.456, 4.369], [5.032, 1.45, 4.365], [2.511, 5.815, 4.367], [1.254, 3.634, 4.368], [2.512, 1.454, 4.368], [-0.003, 5.815, 4.366], [-2.523, 5.815, 4.367], [-1.27, 3.638, 5.909], [3.767, 3.639, 5.907], [5.026, 1.457, 5.907], [2.508, 5.818, 5.908], [-0.008, 1.458, 5.91], [-2.526, 5.817, 5.908], [1.25, 3.638, 5.908], [-0.011, 5.819, 5.908], [2.507, 1.456, 5.91], [3.767, 2.185, 6.421], [-1.268, 2.183, 6.423], [-3.786, 6.544, 6.422], [5.026, 0.003, 6.423], [2.509, 4.365, 6.426], [-1.269, 6.544, 6.424], [-0.01, 4.365, 6.421], [-2.528, 4.364, 6.426], [1.25, 2.184, 6.424], [3.766, 2.186, 7.968], [-3.784, 6.544, 7.969], [-1.27, 2.186, 7.968], [-0.009, 4.366, 7.968], [5.025, 0.003, 7.97], [2.508, 4.366, 7.972], [2.511, 0.004, 7.968], [-2.526, 4.363, 7.972], [1.252, 2.184, 7.969], [6.285, 0.73, 8.45], [5.024, 2.91, 8.456], [1.25, 5.091, 8.455], [3.769, 5.091, 8.456], [2.509, 2.912, 8.456], [-1.269, 5.092, 8.453], [1.251, 0.73, 8.452], [3.768, 0.733, 8.454], [-0.009, 2.911, 8.45], [6.279, 0.726, 9.549], [1.257, 5.084, 9.555], [5.025, 2.907, 9.555], [3.773, 5.092, 9.556], [2.516, 2.911, 9.556], [-1.271, 5.089, 9.553], [3.773, 0.732, 9.554], [1.246, 0.73, 9.552], [-0.013, 2.917, 9.55], [3.2, 3.697, 13.119], [5.362, 1.826, 13.119], [0.508, 2.76, 13.111], [2.66, 0.889, 13.119], [1.041, 5.568, 13.112], [-1.656, 4.625, 13.114], [-0.036, -0.044, 13.125], [3.741, 2.155, 15.419], [1.582, 4.025, 15.417], [-1.113, 3.089, 15.417], [-0.575, 5.891, 15.417], [5.898, 0.287, 15.42], [4.28, 4.957, 15.422], [1.045, 1.221, 15.421], [-2.197, 6.207, 17.699], [4.276, 0.6, 17.698], [2.119, 2.47, 17.699], [-0.039, 4.338, 17.699], [-0.579, 1.535, 17.698], [4.817, 3.403, 17.698], [2.658, 5.272, 17.699], [2.657, 0.914, 19.99], [5.355, 1.848, 19.989], [3.197, 3.717, 19.99], [1.038, 5.586, 19.99], [0.499, 2.783, 19.99], [-1.66, 4.652, 19.99], [7.512, -0.021, 19.989]]}, "structure_relaxed_in_r2scan": {"lattice_angstrom": [[7.553, 0.0, 0.0], [-3.777, 6.541, 0.0], [-0.47, -3.381, 39.757]], "species": ["Al", "Al", "Al", "Al", "Al", "Al", "Al", "Al", "Al", "Al", "Al", "Al", "Al", "Al", "H", "H", "H", "H", "H", "H", "H", "H", "H", "C", "C", "C", "C", "C", "C", "C", "C", "C", "C", "C", "C", "C", "C", "C", "C", "C", "C", "C", "C", "C", "C", "C", "C", "C", "C", "C", "C", "C", "C", "C", "C", "C", "C", "C", "C", "C", "C", "C", "C", "C", "C", "C", "C", "C", "C", "C", "C", "C", "C", "C", "C", "C", "C", "C", "C", "C", "C", "C", "C", "C", "C", "C", "C", "C", "C", "C", "C", "C", "C", "C", "C", "C", "C", "C", "C", "C", "C", "C", "C", "C", "C", "C", "C", "C", "C", "C", "C", "C", "C", "C", "C", "C", "C", "C", "C", "C", "C", "C", "C", "C", "C", "C", "C", "C", "C", "C", "C", "C", "C", "C", "C", "C", "C", "C", "C", "C", "C", "C", "C", "C", "C", "C", "C", "C", "C", "C", "C", "C", "C", "C", "C", "C", "C", "C", "C", "C", "C", "C", "C", "C", "C", "C", "C", "C", "C", "C", "C", "C", "C", "C", "C", "C", "C", "C", "C", "C", "C", "C", "C", "C", "C", "C", "C", "C", "C", "C", "C", "C", "C", "C", "C", "C", "C", "C", "C", "C", "C", "C", "C", "H", "H", "H", "H", "H", "H", "H", "H", "H", "Al", "Al", "Al", "Al", "Al", "Al", "Al", "Al", "Al", "Al", "Al", "Al", "Al", "Al", "Al", "Al", "Al", "Al", "Al", "Al", "Al", "Al", "Al", "Al", "Al", "Al", "Al", "Al"], "cartesian_positions_angstrom": [[1.536, 4.644, -17.489], [4.234, 5.578, -17.489], [3.694, 2.775, -17.489], [5.852, 0.906, -17.489], [-1.162, 3.709, -17.489], [-0.622, 6.512, -17.489], [0.996, 1.84, -17.489], [2.655, 5.895, -15.205], [4.813, 4.027, -15.207], [-0.042, 4.96, -15.205], [-0.583, 2.156, -15.206], [2.115, 3.091, -15.205], [4.273, 1.223, -15.206], [1.577, 0.289, -15.206], [2.516, 4.362, -11.619], [5.036, 0.001, -11.624], [2.518, 0.002, -11.621], [1.26, 2.18, -11.62], [3.776, 2.179, -11.622], [-0.002, 0.0, -11.622], [-0.0, 4.36, -11.62], [-1.26, 2.18, -11.623], [-2.517, 4.361, -11.618], [2.517, 4.362, -10.515], [5.036, 0.001, -10.521], [2.518, 0.001, -10.518], [1.26, 2.18, -10.516], [3.776, 2.179, -10.519], [-0.002, -0.0, -10.518], [-0.0, 4.361, -10.517], [-1.26, 2.181, -10.52], [-2.516, 4.36, -10.514], [3.778, 0.726, -10.03], [2.518, 2.908, -10.031], [-1.258, 5.09, -10.029], [1.258, 0.726, -10.031], [6.293, 0.728, -10.031], [3.777, 5.088, -10.03], [1.257, 5.09, -10.03], [5.034, 2.906, -10.03], [-0.001, 2.906, -10.032], [2.516, 2.908, -8.481], [1.258, 0.728, -8.481], [3.776, 0.727, -8.48], [-1.26, 5.087, -8.48], [6.294, 0.727, -8.481], [3.777, 5.087, -8.48], [1.259, 5.087, -8.48], [5.036, 2.909, -8.48], [0.001, 2.907, -8.482], [2.518, 5.815, -7.968], [-1.258, 3.633, -7.967], [5.035, 1.454, -7.968], [-0.0, 5.814, -7.969], [3.776, 3.633, -7.967], [1.258, 3.634, -7.966], [-2.518, 5.816, -7.969], [2.517, 1.454, -7.968], [-0.0, 1.454, -7.967], [-1.259, 3.635, -6.424], [2.518, 5.814, -6.426], [5.034, 1.454, -6.426], [-0.001, 5.815, -6.426], [1.259, 3.634, -6.424], [3.776, 3.634, -6.425], [2.518, 1.453, -6.425], [-2.518, 5.814, -6.426], [0.0, 1.453, -6.425], [3.776, 2.18, -5.911], [-3.776, 6.54, -5.911], [2.517, -0.0, -5.911], [0.0, 4.361, -5.91], [5.035, -0.001, -5.912], [1.259, 2.18, -5.911], [-1.259, 2.18, -5.913], [2.518, 4.361, -5.91], [-2.518, 4.361, -5.91], [3.777, 2.181, -4.369], [-3.777, 6.542, -4.369], [2.518, -0.001, -4.369], [5.035, 0.0, -4.37], [1.258, 2.18, -4.369], [2.517, 4.36, -4.368], [0.0, 4.361, -4.368], [5.035, 4.361, -4.368], [6.294, 2.18, -4.37], [5.036, 2.906, -3.855], [3.776, 5.088, -3.855], [6.294, 0.726, -3.855], [-0.001, 2.906, -3.854], [-1.259, 5.087, -3.855], [1.26, 0.726, -3.855], [2.517, 2.906, -3.855], [1.259, 5.088, -3.855], [3.776, 0.727, -3.855], [5.036, 2.907, -2.313], [3.777, 5.088, -2.313], [6.294, 0.727, -2.313], [0.0, 2.907, -2.313], [-1.259, 5.088, -2.313], [1.259, 0.727, -2.313], [2.518, 2.907, -2.313], [1.259, 5.088, -2.313], [3.777, 0.727, -2.313], [-1.259, 3.634, -1.799], [-2.518, 5.814, -1.799], [0.0, 1.454, -1.799], [1.259, 3.634, -1.799], [0.0, 5.814, -1.799], [2.518, 1.454, -1.799], [3.777, 3.634, -1.799], [2.518, 5.814, -1.799], [5.036, 1.454, -1.799], [-1.259, 3.634, -0.257], [-2.518, 5.814, -0.257], [0.0, 1.454, -0.257], [1.259, 3.634, -0.257], [0.0, 5.814, -0.257], [2.518, 1.454, -0.257], [3.777, 3.634, -0.257], [2.518, 5.814, -0.257], [5.036, 1.454, -0.257], [0.0, 4.361, 0.257], [-1.259, 6.541, 0.257], [1.259, 2.18, 0.257], [2.518, 4.361, 0.257], [1.259, 6.541, 0.257], [3.777, 2.18, 0.257], [5.036, 4.361, 0.257], [0.0, 0.0, 0.257], [-1.259, 2.18, 0.257], [0.0, 4.361, 1.799], [-1.259, 6.541, 1.799], [1.259, 2.18, 1.799], [2.518, 4.361, 1.799], [1.259, 6.541, 1.799], [3.777, 2.18, 1.799], [5.036, 4.361, 1.799], [0.0, 0.0, 1.799], [-1.259, 2.18, 1.799], [1.259, 5.088, 2.313], [3.777, 0.727, 2.313], [2.518, 2.907, 2.313], [3.777, 5.088, 2.313], [6.294, 0.727, 2.313], [5.036, 2.907, 2.313], [-1.259, 5.088, 2.313], [1.259, 0.727, 2.313], [0.0, 2.907, 2.313], [1.259, 5.087, 3.855], [3.776, 0.728, 3.855], [2.52, 2.907, 3.855], [3.776, 5.089, 3.855], [6.296, 0.726, 3.855], [5.035, 2.906, 3.855], [-1.258, 5.088, 3.855], [1.258, 0.726, 3.854], [-0.001, 2.908, 3.855], [-1.26, 3.634, 4.369], [3.777, 3.635, 4.37], [0.001, 1.455, 4.369], [5.037, 1.452, 4.369], [2.517, 5.814, 4.37], [1.26, 3.633, 4.368], [2.517, 1.454, 4.368], [0.001, 5.816, 4.368], [-2.517, 5.814, 4.369], [-1.258, 3.634, 5.912], [3.776, 3.634, 5.912], [5.035, 1.453, 5.911], [2.518, 5.814, 5.912], [-0.0, 1.454, 5.911], [-2.518, 5.814, 5.912], [1.259, 3.633, 5.911], [-0.0, 5.814, 5.911], [2.518, 1.454, 5.911], [3.777, 2.18, 6.425], [-1.259, 2.18, 6.424], [-3.776, 6.542, 6.424], [5.035, -0.001, 6.424], [2.517, 4.361, 6.425], [-1.259, 6.542, 6.425], [0.001, 4.362, 6.425], [-2.518, 4.36, 6.424], [1.259, 2.18, 6.424], [3.777, 2.181, 7.974], [-3.776, 6.54, 7.974], [-1.259, 2.181, 7.974], [-0.0, 4.36, 7.974], [5.037, 0.0, 7.974], [2.519, 4.361, 7.974], [2.517, -0.0, 7.974], [-2.517, 4.361, 7.973], [1.26, 2.18, 7.974], [6.295, 0.727, 8.46], [5.036, 2.908, 8.461], [1.259, 5.088, 8.459], [3.778, 5.087, 8.462], [2.518, 2.908, 8.461], [-1.259, 5.088, 8.461], [1.258, 0.727, 8.462], [3.777, 0.727, 8.46], [0.0, 2.907, 8.461], [6.296, 0.728, 9.564], [1.259, 5.087, 9.563], [5.036, 2.908, 9.564], [3.778, 5.087, 9.566], [2.518, 2.907, 9.565], [-1.258, 5.088, 9.565], [3.777, 0.726, 9.563], [1.259, 0.727, 9.565], [0.0, 2.906, 9.565], [3.167, 3.696, 13.077], [5.324, 1.827, 13.078], [0.468, 2.761, 13.079], [2.628, 0.893, 13.078], [1.009, 5.564, 13.08], [-1.688, 4.631, 13.078], [-0.07, -0.042, 13.077], [3.746, 2.137, 15.361], [1.589, 4.005, 15.362], [-1.11, 3.071, 15.362], [-0.57, 5.875, 15.362], [5.904, 0.267, 15.362], [4.286, 4.939, 15.361], [1.048, 1.202, 15.361], [-2.18, 6.214, 17.64], [4.294, 0.607, 17.641], [2.136, 2.476, 17.64], [-0.022, 4.345, 17.64], [-0.562, 1.541, 17.641], [4.834, 3.41, 17.641], [2.676, 5.279, 17.641], [2.668, 0.92, 19.99], [5.366, 1.855, 19.99], [3.208, 3.724, 19.99], [1.05, 5.592, 19.99], [0.51, 2.789, 19.99], [-1.648, 4.658, 19.99], [7.524, -0.014, 19.991]]}}, {"contact_face": "(111)", "contact_strains_percent": [1.1, 1.1], "area_angstrom2": 49.4, "formula": "C180H18Al42", "electron_barrier_eV": 4.81, "hole_barrier_eV": 0.49, "interface_energy_J_per_m2": -0.09, "k_mesh": [4, 4, 1], "largest_force_eV_per_angstrom": 0.061, "relaxation_settled": true, "thickest_mixed_layer_angstrom": 0.0, "contact_atoms": 42, "contact_atoms_over_3.6_angstrom_from_the_semiconductors": 42, "structure_from_the_learned_potential": {"lattice_angstrom": [[7.553, 0.0, 0.0], [-3.777, 6.541, 0.0], [2.25, 1.937, 39.847]], "species": ["Al", "Al", "Al", "Al", "Al", "Al", "Al", "Al", "Al", "Al", "Al", "Al", "Al", "Al", "H", "H", "H", "H", "H", "H", "H", "H", "H", "C", "C", "C", "C", "C", "C", "C", "C", "C", "C", "C", "C", "C", "C", "C", "C", "C", "C", "C", "C", "C", "C", "C", "C", "C", "C", "C", "C", "C", "C", "C", "C", "C", "C", "C", "C", "C", "C", "C", "C", "C", "C", "C", "C", "C", "C", "C", "C", "C", "C", "C", "C", "C", "C", "C", "C", "C", "C", "C", "C", "C", "C", "C", "C", "C", "C", "C", "C", "C", "C", "C", "C", "C", "C", "C", "C", "C", "C", "C", "C", "C", "C", "C", "C", "C", "C", "C", "C", "C", "C", "C", "C", "C", "C", "C", "C", "C", "C", "C", "C", "C", "C", "C", "C", "C", "C", "C", "C", "C", "C", "C", "C", "C", "C", "C", "C", "C", "C", "C", "C", "C", "C", "C", "C", "C", "C", "C", "C", "C", "C", "C", "C", "C", "C", "C", "C", "C", "C", "C", "C", "C", "C", "C", "C", "C", "C", "C", "C", "C", "C", "C", "C", "C", "C", "C", "C", "C", "C", "C", "C", "C", "C", "C", "C", "C", "C", "C", "C", "C", "C", "C", "C", "C", "C", "C", "C", "C", "C", "C", "C", "H", "H", "H", "H", "H", "H", "H", "H", "H", "Al", "Al", "Al", "Al", "Al", "Al", "Al", "Al", "Al", "Al", "Al", "Al", "Al", "Al", "Al", "Al", "Al", "Al", "Al", "Al", "Al", "Al", "Al", "Al", "Al", "Al", "Al", "Al"], "cartesian_positions_angstrom": [[4.713, 1.085, -17.572], [3.094, 5.757, -17.571], [-0.141, 2.019, -17.571], [2.555, 2.953, -17.57], [0.397, 4.822, -17.57], [2.017, 0.15, -17.57], [5.253, 3.889, -17.57], [6.331, 0.767, -15.272], [2.009, 4.503, -15.266], [4.174, 2.64, -15.266], [1.479, 1.698, -15.265], [-0.142, 6.375, -15.267], [-0.682, 3.567, -15.266], [-2.844, 5.439, -15.267], [-0.001, 4.367, -11.591], [0.004, 0.005, -11.598], [-1.251, 2.186, -11.59], [2.519, 4.366, -11.595], [5.036, 0.004, -11.596], [2.509, 0.004, -11.595], [1.262, 2.186, -11.599], [-2.518, 4.368, -11.603], [3.774, 2.19, -11.599], [-0.001, 4.367, -10.491], [-0.002, 0.005, -10.498], [6.302, 2.185, -10.49], [2.512, 4.369, -10.495], [5.032, 0.007, -10.496], [2.514, 0.004, -10.495], [1.259, 2.186, -10.499], [3.776, 2.186, -10.499], [-2.518, 4.366, -10.503], [1.255, 5.097, -10.012], [0.005, 2.915, -10.009], [3.776, 5.091, -10.015], [2.518, 2.914, -10.014], [3.774, 0.732, -10.011], [-1.26, 5.092, -10.011], [1.257, 0.733, -10.015], [6.291, 0.73, -10.012], [5.039, 2.911, -10.014], [1.257, 5.092, -8.467], [3.773, 0.73, -8.468], [-1.26, 5.093, -8.466], [0.004, 2.913, -8.465], [6.291, 0.732, -8.467], [2.516, 2.913, -8.467], [3.772, 5.091, -8.468], [1.257, 0.732, -8.468], [5.039, 2.907, -8.468], [-0.001, 5.819, -7.956], [-2.521, 5.819, -7.952], [5.03, 1.455, -7.956], [-1.258, 3.638, -7.958], [2.517, 1.458, -7.954], [3.781, 3.635, -7.952], [-0.002, 1.458, -7.956], [1.26, 3.641, -7.951], [2.515, 5.82, -7.954], [0.001, 5.816, -6.418], [-2.518, 5.812, -6.41], [5.034, 1.452, -6.416], [2.518, 1.452, -6.414], [3.778, 3.632, -6.411], [2.515, 5.811, -6.415], [1.261, 3.636, -6.414], [-0.003, 1.453, -6.417], [-1.258, 3.637, -6.418], [0.003, 4.362, -5.908], [-0.004, -0.0, -5.901], [-2.517, 4.357, -5.896], [-1.261, 2.182, -5.904], [2.52, -0.001, -5.897], [3.776, 2.178, -5.9], [5.036, -0.0, -5.9], [1.257, 2.182, -5.906], [2.519, 4.359, -5.902], [-0.004, 0.003, -4.361], [3.779, 2.181, -4.361], [1.257, 2.182, -4.364], [-0.001, 4.365, -4.369], [-2.516, 4.359, -4.356], [1.256, 6.545, -4.362], [2.521, 4.363, -4.364], [2.518, 0.003, -4.358], [-1.265, 2.184, -4.367], [5.035, 2.908, -3.847], [3.779, 5.091, -3.85], [6.291, 0.732, -3.852], [-0.006, 2.911, -3.853], [-1.258, 5.091, -3.85], [1.257, 0.728, -3.85], [2.519, 2.908, -3.852], [1.26, 5.09, -3.852], [3.776, 0.729, -3.848], [5.036, 2.907, -2.313], [3.777, 5.088, -2.313], [6.294, 0.727, -2.313], [0.0, 2.907, -2.313], [-1.259, 5.088, -2.313], [1.259, 0.727, -2.313], [2.518, 2.907, -2.313], [1.259, 5.088, -2.313], [3.777, 0.727, -2.313], [-1.259, 3.634, -1.799], [-2.518, 5.814, -1.799], [0.0, 1.454, -1.799], [1.259, 3.634, -1.799], [0.0, 5.814, -1.799], [2.518, 1.454, -1.799], [3.777, 3.634, -1.799], [2.518, 5.814, -1.799], [5.036, 1.454, -1.799], [-1.259, 3.634, -0.257], [-2.518, 5.814, -0.257], [0.0, 1.454, -0.257], [1.259, 3.634, -0.257], [0.0, 5.814, -0.257], [2.518, 1.454, -0.257], [3.777, 3.634, -0.257], [2.518, 5.814, -0.257], [5.036, 1.454, -0.257], [0.0, 4.361, 0.257], [-1.259, 6.541, 0.257], [1.259, 2.18, 0.257], [2.518, 4.361, 0.257], [1.259, 6.541, 0.257], [3.777, 2.18, 0.257], [5.036, 4.361, 0.257], [0.0, 0.0, 0.257], [-1.259, 2.18, 0.257], [0.0, 4.361, 1.799], [-1.259, 6.541, 1.799], [1.259, 2.18, 1.799], [2.518, 4.361, 1.799], [1.259, 6.541, 1.799], [3.777, 2.18, 1.799], [5.036, 4.361, 1.799], [0.0, 0.0, 1.799], [-1.259, 2.18, 1.799], [1.259, 5.088, 2.313], [3.777, 0.727, 2.313], [2.518, 2.907, 2.313], [3.777, 5.088, 2.313], [6.294, 0.727, 2.313], [5.036, 2.907, 2.313], [-1.259, 5.088, 2.313], [1.259, 0.727, 2.313], [0.0, 2.907, 2.313], [1.257, 5.089, 3.85], [3.775, 0.725, 3.852], [2.516, 2.905, 3.85], [3.776, 5.088, 3.85], [6.292, 0.727, 3.85], [5.036, 2.908, 3.845], [-1.26, 5.088, 3.851], [1.256, 0.727, 3.852], [0.0, 2.904, 3.848], [-0.003, 1.453, 4.367], [3.777, 3.633, 4.362], [2.517, 1.453, 4.365], [-2.519, 5.813, 4.365], [-0.001, 5.813, 4.366], [2.517, 5.813, 4.364], [5.034, 1.455, 4.365], [-1.258, 3.633, 4.365], [1.258, 3.635, 4.364], [2.518, 5.812, 5.906], [-2.514, 5.814, 5.905], [2.52, 1.452, 5.906], [5.037, 1.452, 5.906], [3.78, 3.634, 5.903], [0.004, 1.449, 5.905], [0.004, 5.811, 5.907], [1.259, 3.631, 5.906], [-1.256, 3.632, 5.907], [0.002, -0.004, 6.421], [3.778, 2.181, 6.422], [-2.515, 4.36, 6.42], [1.261, 6.541, 6.422], [1.262, 2.178, 6.423], [2.52, 4.358, 6.417], [6.298, 2.176, 6.422], [0.003, 4.358, 6.426], [-1.255, 6.539, 6.42], [7.552, -0.001, 7.966], [3.774, 2.181, 7.965], [2.518, 4.361, 7.963], [5.035, 4.361, 7.964], [1.257, 2.181, 7.967], [-1.26, 2.18, 7.966], [5.036, -0.001, 7.966], [-0.0, 4.362, 7.97], [2.517, 0.0, 7.966], [1.258, 0.728, 8.456], [6.293, 0.727, 8.458], [5.033, 2.908, 8.454], [3.776, 5.086, 8.453], [3.776, 0.728, 8.455], [-1.26, 5.087, 8.455], [2.516, 2.91, 8.454], [1.26, 5.087, 8.454], [-0.003, 2.908, 8.454], [1.26, 0.726, 9.556], [6.294, 0.72, 9.558], [5.031, 2.907, 9.554], [3.775, 0.724, 9.556], [-1.254, 5.09, 9.555], [3.776, 5.084, 9.553], [2.514, 2.917, 9.554], [-0.003, 2.911, 9.555], [1.26, 5.086, 9.554], [4.808, 0.542, 13.121], [-1.67, 6.146, 13.121], [5.348, 3.346, 13.115], [0.491, 4.276, 13.121], [2.65, 2.405, 13.114], [3.183, 5.212, 13.117], [-0.049, 1.474, 13.129], [-0.05, 5.826, 15.423], [4.266, 2.09, 15.42], [-2.749, 4.891, 15.421], [2.109, 3.956, 15.42], [-0.589, 3.024, 15.425], [1.57, 1.153, 15.425], [6.423, 0.219, 15.426], [0.488, -0.09, 17.702], [1.567, 5.516, 17.702], [-1.131, 4.582, 17.702], [5.883, 1.779, 17.703], [3.186, 0.845, 17.702], [3.725, 3.648, 17.702], [1.028, 2.714, 17.703], [-0.052, 1.466, 19.993], [4.805, 0.531, 19.993], [-1.67, 6.138, 19.993], [5.344, 3.335, 19.994], [2.646, 2.4, 19.994], [3.186, 5.204, 19.993], [0.488, 4.27, 19.994]]}, "structure_relaxed_in_r2scan": {"lattice_angstrom": [[7.553, 0.0, 0.0], [-3.777, 6.541, 0.0], [2.208, 1.903, 39.668]], "species": ["Al", "Al", "Al", "Al", "Al", "Al", "Al", "Al", "Al", "Al", "Al", "Al", "Al", "Al", "H", "H", "H", "H", "H", "H", "H", "H", "H", "C", "C", "C", "C", "C", "C", "C", "C", "C", "C", "C", "C", "C", "C", "C", "C", "C", "C", "C", "C", "C", "C", "C", "C", "C", "C", "C", "C", "C", "C", "C", "C", "C", "C", "C", "C", "C", "C", "C", "C", "C", "C", "C", "C", "C", "C", "C", "C", "C", "C", "C", "C", "C", "C", "C", "C", "C", "C", "C", "C", "C", "C", "C", "C", "C", "C", "C", "C", "C", "C", "C", "C", "C", "C", "C", "C", "C", "C", "C", "C", "C", "C", "C", "C", "C", "C", "C", "C", "C", "C", "C", "C", "C", "C", "C", "C", "C", "C", "C", "C", "C", "C", "C", "C", "C", "C", "C", "C", "C", "C", "C", "C", "C", "C", "C", "C", "C", "C", "C", "C", "C", "C", "C", "C", "C", "C", "C", "C", "C", "C", "C", "C", "C", "C", "C", "C", "C", "C", "C", "C", "C", "C", "C", "C", "C", "C", "C", "C", "C", "C", "C", "C", "C", "C", "C", "C", "C", "C", "C", "C", "C", "C", "C", "C", "C", "C", "C", "C", "C", "C", "C", "C", "C", "C", "C", "C", "C", "C", "C", "C", "H", "H", "H", "H", "H", "H", "H", "H", "H", "Al", "Al", "Al", "Al", "Al", "Al", "Al", "Al", "Al", "Al", "Al", "Al", "Al", "Al", "Al", "Al", "Al", "Al", "Al", "Al", "Al", "Al", "Al", "Al", "Al", "Al", "Al", "Al"], "cartesian_positions_angstrom": [[4.731, 1.082, -17.419], [3.113, 5.755, -17.419], [-0.124, 2.017, -17.42], [2.573, 2.951, -17.42], [0.415, 4.82, -17.42], [2.034, 0.148, -17.42], [5.271, 3.885, -17.42], [6.312, 0.767, -15.135], [1.997, 4.505, -15.135], [4.154, 2.635, -15.136], [1.456, 1.702, -15.136], [-0.163, 6.373, -15.135], [-0.702, 3.571, -15.135], [-2.859, 5.439, -15.135], [-0.001, 4.361, -11.619], [-0.002, -0.002, -11.619], [-1.257, 2.179, -11.62], [2.517, 4.361, -11.618], [5.034, 0.0, -11.62], [2.516, -0.0, -11.618], [1.26, 2.18, -11.62], [-2.518, 4.359, -11.62], [3.778, 2.18, -11.618], [-0.001, 4.361, -10.516], [-0.002, -0.002, -10.516], [6.297, 2.179, -10.517], [2.516, 4.361, -10.515], [5.034, -0.0, -10.517], [2.516, -0.0, -10.515], [1.26, 2.18, -10.517], [3.778, 2.181, -10.515], [-2.518, 4.36, -10.517], [1.258, 5.088, -10.027], [0.002, 2.907, -10.029], [3.776, 5.086, -10.028], [2.518, 2.907, -10.028], [3.775, 0.726, -10.029], [-1.26, 5.087, -10.028], [1.257, 0.726, -10.029], [6.293, 0.726, -10.029], [5.038, 2.906, -10.029], [1.257, 5.09, -8.479], [3.776, 0.728, -8.48], [-1.26, 5.087, -8.48], [0.001, 2.908, -8.48], [6.294, 0.727, -8.48], [2.518, 2.908, -8.479], [3.776, 5.088, -8.479], [1.257, 0.728, -8.48], [5.036, 2.908, -8.48], [-0.002, 5.816, -7.967], [-2.518, 5.815, -7.967], [5.035, 1.454, -7.968], [-1.258, 3.634, -7.966], [2.517, 1.454, -7.968], [3.777, 3.634, -7.967], [-0.002, 1.455, -7.967], [1.259, 3.636, -7.967], [2.517, 5.815, -7.967], [-0.0, 5.815, -6.424], [-2.518, 5.814, -6.425], [5.035, 1.453, -6.426], [2.517, 1.455, -6.425], [3.778, 3.634, -6.425], [2.517, 5.815, -6.424], [1.259, 3.635, -6.425], [0.0, 1.455, -6.425], [-1.259, 3.634, -6.424], [0.0, 4.361, -5.911], [-0.0, 0.001, -5.911], [-2.517, 4.361, -5.909], [-1.26, 2.18, -5.911], [2.517, 0.001, -5.912], [3.777, 2.18, -5.912], [5.035, 0.0, -5.91], [1.259, 2.181, -5.91], [2.519, 4.361, -5.912], [-0.0, 0.001, -4.37], [3.776, 2.182, -4.37], [1.259, 2.182, -4.368], [0.0, 4.362, -4.369], [-2.518, 4.362, -4.368], [1.258, 6.542, -4.368], [2.519, 4.362, -4.371], [2.517, 0.001, -4.37], [-1.26, 2.181, -4.369], [5.035, 2.908, -3.854], [3.777, 5.089, -3.854], [6.294, 0.728, -3.855], [-0.001, 2.908, -3.855], [-1.258, 5.089, -3.855], [1.259, 0.728, -3.855], [2.518, 2.909, -3.855], [1.26, 5.088, -3.855], [3.776, 0.728, -3.855], [5.036, 2.907, -2.313], [3.777, 5.088, -2.313], [6.294, 0.727, -2.313], [0.0, 2.907, -2.313], [-1.259, 5.088, -2.313], [1.259, 0.727, -2.313], [2.518, 2.907, -2.313], [1.259, 5.088, -2.313], [3.777, 0.727, -2.313], [-1.259, 3.634, -1.799], [-2.518, 5.814, -1.799], [0.0, 1.454, -1.799], [1.259, 3.634, -1.799], [0.0, 5.814, -1.799], [2.518, 1.454, -1.799], [3.777, 3.634, -1.799], [2.518, 5.814, -1.799], [5.036, 1.454, -1.799], [-1.259, 3.634, -0.257], [-2.518, 5.814, -0.257], [0.0, 1.454, -0.257], [1.259, 3.634, -0.257], [0.0, 5.814, -0.257], [2.518, 1.454, -0.257], [3.777, 3.634, -0.257], [2.518, 5.814, -0.257], [5.036, 1.454, -0.257], [0.0, 4.361, 0.257], [-1.259, 6.541, 0.257], [1.259, 2.18, 0.257], [2.518, 4.361, 0.257], [1.259, 6.541, 0.257], [3.777, 2.18, 0.257], [5.036, 4.361, 0.257], [0.0, 0.0, 0.257], [-1.259, 2.18, 0.257], [0.0, 4.361, 1.799], [-1.259, 6.541, 1.799], [1.259, 2.18, 1.799], [2.518, 4.361, 1.799], [1.259, 6.541, 1.799], [3.777, 2.18, 1.799], [5.036, 4.361, 1.799], [0.0, 0.0, 1.799], [-1.259, 2.18, 1.799], [1.259, 5.088, 2.313], [3.777, 0.727, 2.313], [2.518, 2.907, 2.313], [3.777, 5.088, 2.313], [6.294, 0.727, 2.313], [5.036, 2.907, 2.313], [-1.259, 5.088, 2.313], [1.259, 0.727, 2.313], [0.0, 2.907, 2.313], [1.258, 5.088, 3.855], [3.775, 0.728, 3.855], [2.517, 2.908, 3.855], [3.776, 5.088, 3.855], [6.294, 0.728, 3.855], [5.035, 2.908, 3.855], [-1.26, 5.088, 3.855], [1.258, 0.727, 3.854], [-0.001, 2.908, 3.855], [-0.0, 1.454, 4.37], [3.776, 3.635, 4.368], [2.516, 1.454, 4.369], [-2.519, 5.815, 4.369], [-0.001, 5.815, 4.369], [2.517, 5.815, 4.369], [5.034, 1.453, 4.368], [-1.26, 3.635, 4.369], [1.258, 3.634, 4.369], [2.519, 5.814, 5.911], [-2.516, 5.814, 5.912], [2.518, 1.453, 5.912], [5.036, 1.453, 5.91], [3.778, 3.633, 5.911], [0.001, 1.454, 5.912], [0.001, 5.814, 5.911], [1.26, 3.634, 5.912], [-1.258, 3.634, 5.911], [0.001, -0.0, 6.424], [3.777, 2.18, 6.424], [-2.517, 4.36, 6.424], [1.26, 6.541, 6.424], [1.26, 2.18, 6.424], [2.519, 4.36, 6.424], [6.294, 2.18, 6.424], [0.001, 4.361, 6.425], [-1.258, 6.541, 6.426], [7.554, -0.002, 7.973], [3.777, 2.18, 7.973], [2.518, 4.36, 7.973], [5.037, 4.36, 7.973], [1.259, 2.18, 7.973], [-1.259, 2.18, 7.973], [5.036, 0.0, 7.973], [0.001, 4.36, 7.974], [2.519, -0.001, 7.974], [1.259, 0.726, 8.46], [6.295, 0.726, 8.46], [5.036, 2.907, 8.461], [3.777, 5.086, 8.461], [3.777, 0.727, 8.461], [-1.258, 5.087, 8.462], [2.518, 2.906, 8.461], [1.26, 5.088, 8.46], [-0.0, 2.906, 8.46], [1.26, 0.726, 9.563], [6.295, 0.727, 9.563], [5.036, 2.906, 9.564], [3.777, 0.727, 9.564], [-1.258, 5.086, 9.565], [3.778, 5.086, 9.564], [2.518, 2.906, 9.564], [-0.0, 2.906, 9.563], [1.26, 5.088, 9.563], [4.838, 0.546, 13.06], [-1.635, 6.153, 13.06], [5.377, 3.349, 13.062], [0.522, 4.284, 13.06], [2.68, 2.415, 13.062], [3.22, 5.219, 13.061], [-0.017, 1.48, 13.059], [-0.055, 5.842, 15.346], [4.261, 2.104, 15.347], [-2.753, 4.909, 15.346], [2.102, 3.974, 15.347], [-0.595, 3.04, 15.346], [1.563, 1.171, 15.346], [6.419, 0.236, 15.345], [0.474, -0.101, 17.624], [1.553, 5.506, 17.624], [-1.144, 4.571, 17.624], [5.87, 1.767, 17.624], [3.172, 0.833, 17.624], [3.711, 3.636, 17.624], [1.014, 2.702, 17.624], [-0.058, 1.457, 19.972], [4.797, 0.523, 19.972], [-1.677, 6.129, 19.972], [5.337, 3.326, 19.972], [2.639, 2.392, 19.972], [3.179, 5.195, 19.972], [0.481, 4.26, 19.972]]}}, {"contact_face": "(111)", "contact_strains_percent": [3.0, 3.0], "area_angstrom2": 22.0, "formula": "C80H8Al18", "electron_barrier_eV": 4.81, "hole_barrier_eV": 0.49, "interface_energy_J_per_m2": -0.03, "k_mesh": [6, 6, 1], "largest_force_eV_per_angstrom": 0.159, "relaxation_settled": true, "thickest_mixed_layer_angstrom": 0.0, "contact_atoms": 18, "contact_atoms_over_3.6_angstrom_from_the_semiconductors": 18, "structure_from_the_learned_potential": {"lattice_angstrom": [[5.035, 0.0, 0.0], [-2.518, 4.361, 0.0], [-1.7, 1.312, 39.708]], "species": ["Al", "Al", "Al", "Al", "Al", "Al", "H", "H", "H", "H", "C", "C", "C", "C", "C", "C", "C", "C", "C", "C", "C", "C", "C", "C", "C", "C", "C", "C", "C", "C", "C", "C", "C", "C", "C", "C", "C", "C", "C", "C", "C", "C", "C", "C", "C", "C", "C", "C", "C", "C", "C", "C", "C", "C", "C", "C", "C", "C", "C", "C", "C", "C", "C", "C", "C", "C", "C", "C", "C", "C", "C", "C", "C", "C", "C", "C", "C", "C", "C", "C", "C", "C", "C", "C", "C", "C", "C", "C", "C", "C", "H", "H", "H", "H", "Al", "Al", "Al", "Al", "Al", "Al", "Al", "Al", "Al", "Al", "Al", "Al"], "cartesian_positions_angstrom": [[2.174, 0.785, -17.529], [-0.345, 2.239, -17.529], [2.173, 3.693, -17.529], [3.011, 2.239, -15.256], [0.496, 3.691, -15.255], [0.496, 0.786, -15.255], [1.275, 2.187, -11.603], [0.001, 4.374, -11.6], [3.793, 2.19, -11.6], [2.528, 4.368, -11.603], [1.269, 2.188, -10.503], [0.007, 4.37, -10.5], [3.786, 2.189, -10.5], [2.528, 4.368, -10.503], [3.787, 0.734, -10.021], [1.267, 0.735, -10.017], [2.527, 2.915, -10.016], [0.011, 2.916, -10.018], [3.784, 0.731, -8.475], [1.267, 0.732, -8.471], [2.524, 2.914, -8.47], [0.01, 2.912, -8.473], [-1.249, 3.639, -7.961], [0.006, 1.458, -7.959], [2.526, 1.458, -7.959], [1.266, 3.64, -7.956], [-1.254, 3.637, -6.42], [0.006, 1.456, -6.421], [2.525, 1.459, -6.42], [1.265, 3.638, -6.42], [2.522, 4.364, -5.903], [0.007, 4.364, -5.908], [3.784, 2.183, -5.906], [1.264, 2.185, -5.907], [-1.255, 2.183, -4.368], [0.005, 0.005, -4.363], [2.52, 0.001, -4.368], [1.265, 2.18, -4.366], [1.265, 0.729, -3.849], [0.008, 2.908, -3.851], [3.778, 0.728, -3.847], [2.521, 2.912, -3.851], [1.259, 0.727, -2.313], [0.0, 2.907, -2.313], [3.777, 0.727, -2.313], [2.518, 2.907, -2.313], [2.518, 1.454, -1.799], [1.259, 3.634, -1.799], [0.0, 1.454, -1.799], [-1.259, 3.634, -1.799], [2.518, 1.454, -0.257], [1.259, 3.634, -0.257], [0.0, 1.454, -0.257], [-1.259, 3.634, -0.257], [-1.259, 2.18, 0.257], [-2.518, 4.361, 0.257], [1.259, 2.18, 0.257], [0.0, 4.361, 0.257], [-1.259, 2.18, 1.799], [-2.518, 4.361, 1.799], [1.259, 2.18, 1.799], [0.0, 4.361, 1.799], [0.0, 2.907, 2.313], [1.259, 0.727, 2.313], [2.518, 2.907, 2.313], [3.777, 0.727, 2.313], [-0.004, 2.906, 3.846], [1.254, 0.726, 3.85], [2.515, 2.908, 3.851], [3.773, 0.727, 3.848], [-1.26, 3.632, 4.362], [1.254, 3.632, 4.36], [2.514, 1.454, 4.362], [-0.004, 1.454, 4.363], [1.252, 3.638, 5.9], [-1.265, 3.641, 5.902], [-0.006, 1.459, 5.901], [2.509, 1.459, 5.904], [2.513, 0.004, 6.412], [1.251, 2.186, 6.416], [5.028, 0.004, 6.415], [3.77, 2.186, 6.415], [1.254, 2.186, 7.957], [2.513, 0.004, 7.955], [5.028, 0.004, 7.957], [3.77, 2.185, 7.959], [2.512, 2.912, 8.442], [3.77, 0.731, 8.443], [-0.006, 2.911, 8.443], [1.253, 0.731, 8.44], [2.506, 2.909, 9.542], [3.782, 0.734, 9.544], [-0.021, 2.915, 9.544], [1.265, 0.734, 9.54], [-0.356, 3.542, 13.171], [-0.355, 0.634, 13.17], [2.161, 2.086, 13.17], [0.482, 2.091, 15.443], [-2.036, 3.544, 15.443], [3.0, 0.637, 15.443], [1.318, 0.639, 17.685], [-1.2, 2.093, 17.686], [1.317, 3.547, 17.686], [2.155, 2.094, 19.934], [-0.363, 3.548, 19.935], [-0.363, 0.641, 19.934]]}, "structure_relaxed_in_r2scan": {"lattice_angstrom": [[5.035, 0.0, 0.0], [-2.518, 4.361, 0.0], [-1.665, 1.365, 39.699]], "species": ["Al", "Al", "Al", "Al", "Al", "Al", "H", "H", "H", "H", "C", "C", "C", "C", "C", "C", "C", "C", "C", "C", "C", "C", "C", "C", "C", "C", "C", "C", "C", "C", "C", "C", "C", "C", "C", "C", "C", "C", "C", "C", "C", "C", "C", "C", "C", "C", "C", "C", "C", "C", "C", "C", "C", "C", "C", "C", "C", "C", "C", "C", "C", "C", "C", "C", "C", "C", "C", "C", "C", "C", "C", "C", "C", "C", "C", "C", "C", "C", "C", "C", "C", "C", "C", "C", "C", "C", "C", "C", "C", "C", "H", "H", "H", "H", "Al", "Al", "Al", "Al", "Al", "Al", "Al", "Al", "Al", "Al", "Al", "Al"], "cartesian_positions_angstrom": [[2.17, 0.772, -17.47], [-0.348, 2.226, -17.47], [2.17, 3.679, -17.47], [3.019, 2.243, -15.177], [0.501, 3.697, -15.176], [0.501, 0.789, -15.177], [1.262, 2.183, -11.626], [-0.003, 4.365, -11.623], [3.781, 2.181, -11.625], [2.516, 4.363, -11.624], [1.26, 2.18, -10.522], [-0.001, 4.362, -10.52], [3.777, 2.181, -10.522], [2.518, 4.364, -10.521], [3.776, 0.728, -10.031], [1.259, 0.728, -10.029], [2.519, 2.909, -10.034], [0.001, 2.908, -10.033], [3.777, 0.724, -8.481], [1.256, 0.725, -8.481], [2.516, 2.903, -8.485], [0.0, 2.906, -8.484], [-1.26, 3.631, -7.973], [-0.0, 1.454, -7.969], [2.516, 1.45, -7.97], [1.259, 3.63, -7.967], [-1.263, 3.63, -6.43], [-0.002, 1.448, -6.427], [2.515, 1.449, -6.427], [1.255, 3.629, -6.426], [2.514, 4.355, -5.91], [-0.004, 4.355, -5.911], [3.775, 2.177, -5.913], [1.257, 2.176, -5.911], [-1.258, 2.178, -4.372], [0.0, -0.001, -4.368], [2.516, -0.001, -4.368], [1.258, 2.178, -4.368], [1.259, 0.726, -3.852], [0.0, 2.905, -3.854], [3.776, 0.726, -3.853], [2.519, 2.905, -3.855], [1.259, 0.727, -2.313], [0.0, 2.907, -2.313], [3.777, 0.727, -2.313], [2.518, 2.907, -2.313], [2.518, 1.454, -1.799], [1.259, 3.634, -1.799], [0.0, 1.454, -1.799], [-1.259, 3.634, -1.799], [2.518, 1.454, -0.257], [1.259, 3.634, -0.257], [0.0, 1.454, -0.257], [-1.259, 3.634, -0.257], [-1.259, 2.18, 0.257], [-2.518, 4.361, 0.257], [1.259, 2.18, 0.257], [0.0, 4.361, 0.257], [-1.259, 2.18, 1.799], [-2.518, 4.361, 1.799], [1.259, 2.18, 1.799], [0.0, 4.361, 1.799], [0.0, 2.907, 2.313], [1.259, 0.727, 2.313], [2.518, 2.907, 2.313], [3.777, 0.727, 2.313], [-0.002, 2.914, 3.853], [1.258, 0.734, 3.854], [2.517, 2.913, 3.854], [3.774, 0.735, 3.853], [-1.26, 3.641, 4.368], [1.258, 3.641, 4.368], [2.516, 1.46, 4.372], [-0.001, 1.46, 4.369], [1.253, 3.638, 5.911], [-1.264, 3.639, 5.911], [-0.004, 1.46, 5.913], [2.511, 1.458, 5.915], [2.512, 0.004, 6.427], [1.254, 2.186, 6.429], [5.03, 0.004, 6.423], [3.771, 2.186, 6.427], [1.252, 2.181, 7.976], [2.51, 0.002, 7.976], [5.028, 0.002, 7.972], [3.769, 2.181, 7.975], [2.511, 2.909, 8.462], [3.77, 0.728, 8.463], [-0.008, 2.908, 8.462], [1.25, 0.728, 8.466], [2.509, 2.91, 9.565], [3.775, 0.729, 9.566], [-0.013, 2.907, 9.565], [1.252, 0.73, 9.569], [-0.374, 3.518, 13.133], [-0.374, 0.611, 13.133], [2.144, 2.065, 13.133], [0.473, 2.08, 15.429], [-2.045, 3.533, 15.429], [2.991, 0.626, 15.429], [1.315, 0.631, 17.698], [-1.203, 2.084, 17.698], [1.315, 3.538, 17.698], [2.179, 2.129, 19.964], [-0.339, 3.582, 19.964], [-0.339, 0.675, 19.964]]}}], "notes_on_the_results": {"notes": ["at hole barriers under 0.59 eV the Fermi level is inside r²SCAN's own valence band, whose holes may hold the barrier up"]}, "run_times": ["structure search with the learned potential PET-MAD, 3 runs (106 to 240 atoms): 837 to 1,729 s each on 16 vCPUs (AMD EPYC, Intel Xeon).", "r²SCAN relaxation in our DFT code, 3 runs (106 to 240 atoms): 199 to 465 s each on 16 vCPUs (Intel Xeon).", "r²SCAN single point in our DFT code, 3 runs (106 to 240 atoms): 229 to 771 s each on 16 vCPUs (Intel Xeon)."]}